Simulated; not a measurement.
{"formula": "In4SnTe5", "space_group": "I4/mmm", "property": "band gap", "method": {"name": "HSE06, without phonons or spin–orbit coupling, but for the values that name the coupling", "program": "dft", "known_error": "In our tests HSE06 closed several narrow gaps, of up to 0.3 eV, and an optical one of 0.75 eV. A zero can also be false where the real crystal has a lower symmetry."}, "notes": ["The calculation keeps the crystal's symmetry, so it could miss a gap that needs orbitals or charges to order, or atoms to pair."], "values": {"band_gap_eV": 0.0, "band_gap_with_spin_orbit_eV": 0.0}, "structure": {"cell": {"a": 4.402, "c": 31.04}, "sites": [["In", "4e", 0, 0, 0.2004], ["In", "4e", 0, 0, 0.3991], ["Sn", "2a", 0, 0, 0], ["Te", "2b", 0, 0, 0.5], ["Te", "4e", 0, 0, 0.101], ["Te", "4e", 0, 0, 0.2997]], "relaxed_in": "r²SCAN+rVV10", "starting_structure": "a calculated one from the Alexandria database"}, "ground_state": {"method": "r²SCAN+rVV10", "program": "dft", "energy_above_hull_meV_per_atom": 47, "band_gap_eV": 0.0, "band_gap_with_spin_orbit_eV": 0.0, "magnetic_order": "none"}, "notes_on_the_results": {"notes": ["When HSE06 is made self-consistent with spin–orbit coupling, there is still no gap."]}, "run_times": {"this_property": ["HSE06 single point with band energies (10 atoms, 49 k-points, bands at 10 k-points): 28 s on 16 vCPUs (AMD EPYC).", "r²SCAN+SOC single point with band energies (10 atoms, 128 k-points, with a search for the band edges over many further k-points): 39 s on 16 vCPUs (AMD EPYC).", "HSE06+SOC single point with band energies (10 atoms, 49 k-points, bands at 4 k-points): 2.7 min on 32 vCPUs (AMD EPYC).", "r²SCAN single point, 2 runs (10 atoms): 8 s (49 k-points) and 16 s (288 k-points) on 4 vCPUs (AMD EPYC).", "r²SCAN single point with band energies (10 atoms, 243 k-points, bands at 91 k-points): 12 s on 16 vCPUs (AMD EPYC).", "Together these used 1.8 vCPU-hours."]}}